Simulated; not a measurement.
{"formula": "SrZrO3", "space_group": "Pnma", "property": "relaxed structure and ground state", "method": {"name": "vdW-DF-cx", "program": "VASP 6.6.1", "in_general": "The crystal is relaxed with density functional theory in VASP, a plane-wave PAW code, using vdW-DF-cx, a nonlocal van der Waals functional, with spin. DFT starts from a learned potential's guess (PET-MAD or PET-OMat) where that lies near the starting structure, and from the starting structure too where the guess goes far. A few collinear magnetic orders are tried wherever a moment survives, and the relaxation keeps the starting symmetry unless such an order lowers it. All this is at 0 K, for perfectly ordered crystals, without zero-point energy, spin–orbit coupling or a Hubbard U. VASP gives the energies, forces and stresses, and our own optimiser moves the atoms and the cell, with the stress corrected for the finite cutoff."}, "values": {"volume_Å3_per_atom": 13.77, "density_g_per_cm3": 5.47, "formation_energy_eV_per_atom": -3.461, "band_gap_eV": 3.78, "least_direct_gap_eV": 3.81, "magnetic_order": "none"}, "structure": {"cell": {"a": 5.824, "b": 8.184, "c": 5.776}, "sites": [["Sr", "4c", 0.0319, 0.25, 0.4929], ["Zr", "4a", 0, 0, 0], ["O", "4c", 0.4807, 0.25, 0.5764], ["O", "8d", 0.2136, 0.5403, 0.7134]], "relaxed_in": "vdW-DF-cx", "starting_structure": "a measured one from the Crystallography Open Database", "before_relaxation": {"space_group": "Pnma", "cell": {"a": 5.811, "b": 8.196, "c": 5.791}, "sites": [["Sr", "4c", 0.0242, 0.25, 0.496], ["Zr", "4a", 0, 0, 0], ["O", "4c", 0.488, 0.25, 0.589], ["O", "8d", 0.208, 0.525, 0.7197]]}}, "measured": ["Measured at an unlisted temperature: a = 5.811 Å, b = 8.196 Å and c = 5.791 Å (Cavalcante et al., Solid State Sciences 9, 1020, 2007; COD 1528398). The relaxed volume is 0.2% smaller. In the measured cell, the relaxed fractional coordinates put every atom within 0.14 Å of its measured place."], "notes_on_the_results": {"notes": ["Relaxed SrZrO₃: space group Pnma, 20 atoms in the primitive cell, 13.77 Å³ per atom, 5.47 g/cm³", "Neighbours: Sr has 10 O (8 at 2.51 to 2.90 and 2 at 3.25 to 3.30 Å) [2 more O at 3.46 Å]. Zr has 6 O at 2.10 Å [ZrO₆ octahedron]. O1 has 2 Zr at 2.10 Å (155° apart) and 4 Sr (2 at 2.51 to 2.66 and 2 at 3.25 to 3.30 Å). O2 has 2 Zr at 2.10 Å (155° apart) and 3 Sr (1 at 2.53, 1 at 2.78 and 1 at 2.90 Å). The shortest Sr–Zr distance is 3.41 Å.", "Formation energy: −3.461 eV per atom, from fcc Sr (space group Fm-3m), hcp Zr (space group P6_3/mmc) and O₂ molecules.", "Magnetism: no moments survive from a start with parallel spins.", "Band gap (vdW-DF-cx): 3.78 eV, indirect, from a point near k = (0, 0, 0.13) to Γ. At their nearest, the two edges' k-points lie 0.15 Å⁻¹ apart. The least direct gap is 3.81 eV, at Γ. Here k is in the reciprocal axes of the conventional cell."]}, "run_times": {"this_calculation": ["VASP, vdW-DF-cx single point, 2 runs (20 atoms): 84 s (24 k-points, spin-polarised, light settings) and 2.0 min (72 k-points) on 32 vCPUs (AMD EPYC).", "The learned potential PET-OMat, finite-difference Hessian to precondition DFT's relaxation (20 atoms): 11 s on 4 vCPUs (AMD EPYC).", "VASP, vdW-DF-cx relaxation (20 atoms, 24 k-points, 3 steps): 3.0 min on 32 vCPUs (AMD EPYC).", "VASP, vdW-DF-cx single point with band energies (20 atoms, 36 k-points, bands at 112 k-points): 3.8 min on 32 vCPUs (AMD EPYC).", "Together these used 5.5 vCPU-hours."]}}